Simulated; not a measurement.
{"formula": "AcAl2AmO6", "space_group": "P4_2/ncm", "property": "Bader charges", "method": {"name": "r²SCAN, with Bader's analysis of the density", "program": "our DFT code", "known_error": "In our tests on over 100 crystals, our DFT code's and VASP's mean charges of an element differed by 0.01 e in the median, and by about 0.3 e at most, in perchlorates, where our DFT code's match a calculation with all the electrons."}, "notes": ["A Bader charge is not an oxidation state: in a salt it's usually smaller, and in an alloy it also counts how the atoms share the space.", "Our own script averages the atoms' charges, and gives any maximum of the density on a bond between two like atoms of a non-metal or metalloid to those atoms.", "The values leave out spin–orbit coupling.", "The remaining notes are on the crystal's structure and ground state.", "Nearly all the compounds of Am from which the hull is built are copies of like elements' compounds, so a missing competing phase is likelier than usual.", "A partly filled 5f shell has several states in r²SCAN, and a calculation can end in one that is up to 0.1 eV per atom above the lowest, with another gap and another ranking of the magnetic orders. An order of the 5f electrons can distort a crystal far more here than it really does: in our tests it strained a cubic one by 3.5%. In our tests against measurement, r²SCAN bound trivalent americium too weakly, by about 0.8 eV for each Am atom, and tetravalent by 0.4. So it can make americium divalent where it really isn't.", "The ground state's moments on americium are the spins alone, without the orbital moments that spin–orbit coupling brings. In trivalent americium, the usual kind, the orbital moment cancels the spin, so americium may really have no moment.", "r²SCAN puts the filled 5f levels of americium too high and the empty ones too low, so the real gap may be much wider than r²SCAN's, as it was by 1.5 to 2 eV in our tests of three dioxides.", "r²SCAN can choose the wrong magnetic order, or give one to a crystal that really has none."], "structure": {"origin_choice": 2, "cell": {"a": 5.369, "c": 15.341}, "sites": [["Al", "4a", 0.75, 0.25, 0], ["Al", "4b", 0.75, 0.25, 0.75], ["Ac", "4e", 0.25, 0.25, 0.1252], ["Am", "4e", 0.25, 0.25, 0.3779], ["O", "4c", 0, 0, 0.5], ["O", "4d", 0, 0, 0], ["O", "8f", 0.75, 0.25, 0.1253], ["O", "8i", 0.0368, 0.0368, 0.2559]], "relaxed_in": "r²SCAN", "starting_structure": "a guess, made by putting other elements into another crystal's structure, with its cell estimated from like compounds, by learned potentials and a fit to DFT's volumes"}, "values": {"mean_charges_e": {"Al": 2.59, "Ac": 2.27, "Am": 2.08, "O": -1.59}, "mean_basin_volumes_Å3": {"Al": 3.1, "Ac": 18.1, "Am": 16.6, "O": 11.6}}, "ground_state": {"method": "r²SCAN", "program": "our DFT code", "energy_above_hull_meV_per_atom": 25, "magnetic_order": "ferromagnetic"}, "notes_on_the_results": {"notes": ["The remaining notes are on the crystal's structure and ground state.", "The crystal's relaxation began in space group Cm with 10 atoms in the primitive cell, and ended within 0.03 Å of the higher symmetry of space group P4_2/ncm."]}, "run_times": {"this_property": ["Our DFT code, r²SCAN single point with Bader charges (40 atoms, 196 k-points, spin-polarised): 7.5 min on 16 vCPUs (Intel Xeon)."]}}